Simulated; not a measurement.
{"formula": "NaMnCrF6", "space_group": "P321", "property": "refractive index and optical absorption", "method": {"name": "r²SCAN+U by independent particles, moved to HSE06's gap, without excitons, local fields, phonons or spin–orbit coupling", "program": "dft", "known_error": "We have no test on magnets, and in our tests on 54 other crystals with direct gaps over 1.2 eV, it missed the refractive index measured below the gap by 3% on average."}, "notes": ["In a magnet one shift for all transitions is crude, and those within an ion's own shell, which colour many such crystals, are missing.", "The onsets share the error of HSE06's gap. In our tests on 44 magnetic insulators of 3d metals, HSE06 missed the measured gap, mostly an edge of absorption, by 0.7 eV on average, and was usually too wide.", "Coordinates of k are in the reciprocal axes of the conventional cell.", "The remaining notes are on the crystal's structure and ground state.", "In our tests on five chlorides and bromides, the gap in r²SCAN with a U was up to 1.5 eV too narrow. We have tested no fluoride, whose gap may be several eV too narrow.", "r²SCAN+U can choose the wrong magnetic order, or give one to a crystal that really has none."], "caution": "Some of these results are doubtful; see the notes after them.", "values": {"refractive_index_at_long_wavelengths": 1.48, "electronic_permittivity": 2.19, "refractive_index_at_589_nm": 1.49, "refractive_index_at_589_nm_by_polarisation": {"across c": 1.5, "along c": 1.48}, "birefringence_at_long_wavelengths": 0.017, "birefringence_at_589_nm": 0.019, "abbe_number": 61, "onset_of_direct_absorption_at_1_per_μm_eV": 5.23, "onset_above_band_gap_eV": 0.33, "onset_of_direct_absorption_at_10_per_μm_eV": 6.39, "direct_absorption_at_589_nm_per_μm": 0, "efficiency_of_an_ideal_solar_cell_0.5_μm_thick_by_direct_absorption_percent": 0.0}, "structure": {"cell": {"a": 8.988, "c": 4.983}, "sites": [["Na", "3e", 0.3699, 0, 0], ["Mn", "3f", 0.7014, 0, 0.5], ["Cr", "1a", 0, 0, 0], ["Cr", "2d", "1/3", "2/3", 0.4976], ["F", "6g", 0.097, 0.2011, 0.2214], ["F", "6g", 0.1305, 0.5911, 0.2858], ["F", "6g", 0.2248, 0.4595, 0.708]], "relaxed_in": "r²SCAN+U (U = 1.7 eV on Mn and 1 eV on Cr)", "starting_structure": "a measured one from the Crystallography Open Database"}, "ground_state": {"method": "r²SCAN+U", "program": "dft", "energy_above_hull_meV_per_atom": 0, "magnetic_order": "ferrimagnetic", "kind_of_order_is_decided_in_this_method": false}, "notes_on_the_results": {"notes": ["Every transition is moved up by 1.43 eV, which makes the least direct gap 5.20 eV, as in HSE06. The band gap in HSE06 is 4.90 eV, and without a phonon or the flip of a spin nothing is absorbed between the two.", "The transition across r²SCAN+U's least direct gap, at a point near k = (0, 0.04, 0.19), is forbidden or nearly so: its Kane energy 2|p|²/m is under 0.01 eV. No transition at that point up to 3.0 eV higher has a mean Kane energy of 1 eV.", "Some polarisation reaches 1 per μm at 5.22 eV, but from 5.57 to 5.74 eV none does, and only at 5.79 eV do they all. By axis, it is first reached at 5.22 eV across c and 5.74 eV along c. In between, the strongest absorption falls back to 0.00 per μm, at 5.66 eV.", "Up to 12 eV, the mean ε₂, smoothed, has 7 peaks, of which the lowest in energy and the most prominent are 0.28 at 5.4 eV, 1.7 at 9.0 eV, 2.7 at 10.0 eV and 2.2 at 11.1 eV.", "A weaker band lies below the main absorption, and the onset at 1 per μm may be either's.", "The remaining notes are on the crystal's structure and ground state.", "The magnetic order is undecided, since the lowest states are too close to rank with confidence.", "The gap depends on the order: in r²SCAN+U and on the same k-points, another state, with opposed spins and no net moment, has a gap that is 0.10 eV wider."]}, "run_times": {"this_property": ["HSE06 single point with band energies (27 atoms, 18 k-points, bands at 5 k-points, spin-polarised): 2.0 min on 16 vCPUs (AMD EPYC).", "r²SCAN+U single point with independent-particle optics, 2 runs (27 atoms, 144 k-points, spin-polarised): 80 s (1 k-point for the optics, 76 empty bands) and 23 min (107 empty bands) on 16 vCPUs (AMD EPYC).", "Together these used 6.9 vCPU-hours."]}}